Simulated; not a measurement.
{"material": "amorphous Al₀.₇Mg₀.₃O₁.₃₅ on GaSb", "family": "amorphous insulators on silicon, germanium and other cubic channels", "design": {"channel": "GaSb", "host": "Al", "guest": "Mg", "share": 0.3, "nitrogen": 0}, "what": "one periodic stack of amorphous Al₀.₇Mg₀.₃O₁.₃₅ and GaSb(001), with two interfaces", "formula": "Al56Ga48Mg24O120Sb40", "method": "A stack is periodic, with two abrupt interfaces on GaSb(001), and has no native oxide, interlayer, hydrogen or fixed charge. Both of the channel's faces end in Ga. The insulator has just enough extra anions to take the electrons of the faces' cut bonds. The insulator was melted and quenched between the faces by the learned potential PET-MAD, with every mass set to 25 u, under restraints that keep the channel whole, its back bonds free of anions, the anions apart and the film unpolarised. Then r²SCAN relaxed it for up to about eight steps at one k-point, with the channel's inner planes held, and lined up the two sides by the potentials at their atoms. The insulator's edges are medians over 6 cells of the glass alone, which PET-MAD quenched and r²SCAN relaxed. They are from PBE0 with 1/ε∞ of exact exchange, in one snapshot of PET-MAD's zero-point and 300 K vibrations. The channel's edges are HSE06's at r²SCAN's lattice, with the valence edge raised as spin–orbit coupling raises r²SCAN's. The code is our DFT code, but for the channel's lattice and spin–orbit shift and the glass's ε∞, which are VASP's.", "check_against_measurements": {"summary": "This method failed its check, against internal photoemission from one group on 12 channels and photoemission from seven groups on silicon. Between channels, a change in the insulator's conduction edge over the channel's valence edge was 0.68 eV off (root mean square), where 0.5 was allowed and predicting no change gives 0.70. A change of insulator was 0.69 eV off for electrons, against 0.64, and 0.87 for holes, against 0.92. Without silica, both were about twice as far off as predicting no change. Against internal photoemission, the conduction edges of insulators other than silica lay 0.5 eV too low on silicon, on average, and 0.5 eV too high on germanium. Barriers for holes were 0.7 eV too high on average, and Al₂O₃'s and HfO₂'s on silicon 0.9 to 2.3 eV too high. Nine of the alloy channels weren't compared, SiGe among them. The channel's gap, which the barrier for electrons subtracts, is unchecked, as are the density, the permittivity and the bonds.", "properties": {}}, "caveats": ["The potential feels no long-range field, and it sets where the ions near the interface end up, and so the interface's dipole. Melting eight pairs again in r²SCAN moved their mean barriers by up to 0.7 eV, and the standard errors leave that out.", "A stack has a gap if r²SCAN gives it over 0.3 eV at its one k-point. The others are averaged in, and the mean is unsound if they are the majority.", "By our own rule, a cell is partly crystallised if its cations' strongest Bragg peak is over half a perfect crystal's. Glassy ones have 0.15 to 0.4 of it, and some lie between.", "The hybrid's gaps of these glasses can miss those of real films by about 2 eV either way. Silica's is 9.9 eV against a measured 8.9 (Afanas'ev and Stesmans, 2000)."], "against_photoemission": "This very pair wasn't compared. In the check's Al₂O₃ on GaSb, the insulator's conduction edge over the channel's valence edge is within 0.1 eV of one group's measured value, and the barrier for holes is 1.14 eV above what follows from that group's gap of the insulator. This design may miss by another amount.", "this_stack": {"electron_barrier_ev": 2.708, "hole_barrier_ev": 3.732, "r2scan_gap_at_one_k_point_ev": 1.101}, "mean_of_all_stacks": {"electron_barrier_ev": 2.167, "hole_barrier_ev": 4.273, "percent_with_a_gap": 100.0}, "partly_crystallised": false, "strongest_bragg_peak_of_the_cations": 0.145, "mean_atom_of_the_channel_faces": {"bonds_to_insulator_anions": 1.875, "bonds_to_insulator_cations": 0.188, "bonds_along_the_face": 0.0, "share_with_under_four_bonds": 0.125}, "largest_force_left_ev_angstrom": 0.091, "quench_ps": 13.8, "structure_from_learned_potential": {"lattice_angstrom": [[12.272, 0.0, 0.0], [0.0, 12.272, 0.0], [0.0, 0.0, 34.352]], "sites_fractional": [["Ga", 0.969, 0.9741, 0.4495], ["Ga", 0.2977, 0.285, 0.434], ["Ga", 0.0441, 0.5354, 0.4494], ["Ga", 0.2435, 0.7274, 0.4451], ["Ga", 0.5259, 0.0113, 0.4422], ["Ga", 0.7836, 0.2554, 0.4546], ["Ga", 0.4738, 0.488, 0.4424], ["Ga", 0.8079, 0.75, 0.4507], ["Sb", 0.1252, 0.3767, 0.4035], ["Sb", 0.3838, 0.1183, 0.3989], ["Sb", 0.1266, 0.8778, 0.406], ["Sb", 0.3733, 0.6253, 0.3967], ["Sb", 0.6386, 0.3786, 0.4078], ["Sb", 0.8702, 0.1181, 0.4033], ["Sb", 0.6376, 0.858, 0.407], ["Sb", 0.8933, 0.6186, 0.4002], ["Ga", 0.998, 0.2471, 0.3587], ["Ga", 0.2448, 0.998, 0.3576], ["Ga", 0.0083, 0.7559, 0.3576], ["Ga", 0.2469, 0.4979, 0.3556], ["Ga", 0.5118, 0.2583, 0.3586], ["Ga", 0.7432, 0.9938, 0.3581], ["Ga", 0.5043, 0.7535, 0.3574], ["Ga", 0.7495, 0.5011, 0.3585], ["Sb", 0.125, 0.125, 0.3126], ["Sb", 0.375, 0.375, 0.3126], ["Sb", 0.125, 0.625, 0.3126], ["Sb", 0.375, 0.875, 0.3126], ["Sb", 0.625, 0.125, 0.3126], ["Sb", 0.875, 0.375, 0.3126], ["Sb", 0.625, 0.625, 0.3126], ["Sb", 0.875, 0.875, 0.3126], ["Ga", 0.0, 0.0, 0.2679], ["Ga", 0.25, 0.25, 0.2679], ["Ga", 0.0, 0.5, 0.2679], ["Ga", 0.25, 0.75, 0.2679], ["Ga", 0.5, 0.0, 0.2679], ["Ga", 0.75, 0.25, 0.2679], ["Ga", 0.5, 0.5, 0.2679], ["Ga", 0.75, 0.75, 0.2679], ["Sb", 0.125, 0.375, 0.2233], ["Sb", 0.375, 0.125, 0.2233], ["Sb", 0.125, 0.875, 0.2233], ["Sb", 0.375, 0.625, 0.2233], ["Sb", 0.625, 0.375, 0.2233], ["Sb", 0.875, 0.125, 0.2233], ["Sb", 0.625, 0.875, 0.2233], ["Sb", 0.875, 0.625, 0.2233], ["Ga", 0.0, 0.25, 0.1786], ["Ga", 0.25, 0.0, 0.1786], ["Ga", 0.0, 0.75, 0.1786], ["Ga", 0.25, 0.5, 0.1786], ["Ga", 0.5, 0.25, 0.1786], ["Ga", 0.75, 0.0, 0.1786], ["Ga", 0.5, 0.75, 0.1786], ["Ga", 0.75, 0.5, 0.1786], ["Sb", 0.125, 0.125, 0.134], ["Sb", 0.375, 0.375, 0.134], ["Sb", 0.125, 0.625, 0.134], ["Sb", 0.375, 0.875, 0.134], ["Sb", 0.625, 0.125, 0.134], ["Sb", 0.875, 0.375, 0.134], ["Sb", 0.625, 0.625, 0.134], ["Sb", 0.875, 0.875, 0.134], ["Ga", 0.9933, 0.009, 0.0892], ["Ga", 0.2553, 0.2494, 0.0868], ["Ga", 0.9847, 0.5165, 0.0919], ["Ga", 0.2448, 0.7579, 0.0908], ["Ga", 0.4983, 0.0021, 0.0895], ["Ga", 0.7543, 0.2443, 0.0877], ["Ga", 0.5045, 0.4948, 0.0878], ["Ga", 0.7485, 0.7514, 0.0863], ["Sb", 0.1376, 0.417, 0.0531], ["Sb", 0.3906, 0.126, 0.0397], ["Sb", 0.1265, 0.8902, 0.0469], ["Sb", 0.3858, 0.6484, 0.0491], ["Sb", 0.6173, 0.352, 0.0422], ["Sb", 0.8962, 0.1441, 0.04], ["Sb", 0.6201, 0.8853, 0.0418], ["Sb", 0.8756, 0.6303, 0.0392], ["Ga", 0.0092, 0.3401, 0.0021], ["Ga", 0.2636, 0.9975, 0.9986], ["Ga", 0.0283, 0.7561, 0.9989], ["Ga", 0.2321, 0.5714, 0.0055], ["Ga", 0.5371, 0.2034, 0.9835], ["Ga", 0.7441, 0.0265, 0.0036], ["Ga", 0.4658, 0.7909, 0.9974], ["Ga", 0.7601, 0.4669, 0.0045], ["O", 0.6514, 0.4849, 0.7407], ["O", 0.0665, 0.7185, 0.784], ["O", 0.0523, 0.0716, 0.6601], ["O", 0.069, 0.5514, 0.6431], ["Mg", 0.2244, 0.7956, 0.6371], ["Al", 0.6747, 0.7047, 0.5202], ["O", 0.6615, 0.6316, 0.5656], ["Al", 0.5873, 0.3586, 0.7404], ["Mg", 0.5089, 0.5099, 0.6484], ["Mg", 0.4042, 0.4237, 0.5183], ["Al", 0.6204, 0.6129, 0.7189], ["Al", 0.8256, 0.8248, 0.9474], ["Al", 0.022, 0.8569, 0.7988], ["Mg", 0.0463, 0.8453, 0.7087], ["Al", 0.2376, 0.2691, 0.6962], ["O", 0.899, 0.9042, 0.6845], ["Al", 0.3686, 0.2073, 0.9033], ["Mg", 0.804, 0.4984, 0.7221], ["O", 0.2939, 0.0729, 0.7798], ["O", 0.5359, 0.8265, 0.7982], ["O", 0.3735, 0.5023, 0.6153], ["O", 0.9209, 0.2194, 0.8384], ["O", 0.903, 0.6069, 0.8501], ["Al", 0.797, 0.3149, 0.5296], ["O", 0.1623, 0.6954, 0.9788], ["O", 0.683, 0.2484, 0.7401], ["Mg", 0.8071, 0.0688, 0.8352], ["O", 0.2646, 0.5005, 0.5387], ["O", 0.835, 0.0904, 0.8928], ["Al", 0.408, 0.3172, 0.8162], ["Al", 0.3384, 0.3646, 0.6243], ["O", 0.016, 0.8685, 0.6203], ["O", 0.4996, 0.5024, 0.9099], ["O", 0.0987, 0.1201, 0.7702], ["Al", 0.1901, 0.0273, 0.6717], ["Al", 0.5794, 0.022, 0.7105], ["O", 0.5911, 0.1679, 0.5645], ["Al", 0.4954, 0.4992, 0.8588], ["O", 0.0253, 0.4962, 0.5003], ["Al", 0.0057, 0.206, 0.6723], ["O", 0.8231, 0.0913, 0.7771], ["O", 0.841, 0.7701, 0.8991], ["Al", 0.639, 0.1276, 0.5181], ["O", 0.1545, 0.9178, 0.5503], ["O", 0.3739, 0.4493, 0.8349], ["O", 0.7238, 0.8202, 0.5469], ["O", 0.2629, 0.1406, 0.6823], ["O", 0.0528, 0.428, 0.8433], ["Al", 0.0239, 0.5416, 0.8745], ["O", 0.234, 0.9532, 0.6311], ["O", 0.6117, 0.0994, 0.899], ["O", 0.095, 0.5423, 0.7285], ["Al", 0.9481, 0.9765, 0.6441], ["Mg", 0.9532, 0.1779, 0.7657], ["O", 0.8786, 0.3893, 0.9802], ["O", 0.9048, 0.1724, 0.7071], ["O", 0.6649, 0.5037, 0.9641], ["Al", 0.6931, 0.7562, 0.5928], ["Al", 0.2554, 0.9829, 0.5817], ["O", 0.1178, 0.3507, 0.9637], ["Al", 0.5065, 0.7788, 0.6634], ["Mg", 0.0154, 0.8186, 0.896], ["O", 0.078, 0.0991, 0.895], ["O", 0.4884, 0.3271, 0.775], ["Al", 0.6444, 0.4595, 0.9097], ["Al", 0.4722, 0.2503, 0.6707], ["Al", 0.1299, 0.4429, 0.5318], ["O", 0.7969, 0.3698, 0.6886], ["Al", 0.2185, 0.1984, 0.7783], ["Al", 0.7241, 0.0741, 0.9255], ["Al", 0.9541, 0.166, 0.8852], ["O", 0.1206, 0.6573, 0.4572], ["Al", 0.9259, 0.1725, 0.5934], ["O", 0.4488, 0.2297, 0.9436], ["O", 0.696, 0.2256, 0.6489], ["O", 0.5707, 0.8011, 0.614], ["Al", 0.8823, 0.3823, 0.9283], ["Al", 0.8371, 0.6252, 0.8958], ["O", 0.9741, 0.2651, 0.6272], ["O", 0.7539, 0.3614, 0.908], ["O", 0.384, 0.3736, 0.4613], ["O", 0.3156, 0.7481, 0.4919], ["Al", 0.2179, 0.4169, 0.9356], ["O", 0.5587, 0.7506, 0.4986], ["O", 0.8852, 0.5608, 0.767], ["Al", 0.9994, 0.6293, 0.7522], ["O", 0.2562, 0.1135, 0.5677], ["O", 0.5263, 0.879, 0.7007], ["O", 0.65, 0.4647, 0.6225], ["O", 0.3568, 0.8853, 0.5678], ["Al", 0.6516, 0.6448, 0.9517], ["Al", 0.563, 0.1374, 0.8556], ["Mg", 0.7302, 0.3206, 0.8509], ["O", 0.8554, 0.8826, 0.4728], ["O", 0.6725, 0.1815, 0.8244], ["O", 0.1715, 0.9508, 0.7149], ["O", 0.973, 0.9129, 0.7567], ["Mg", 0.4554, 0.7983, 0.7495], ["Al", 0.1772, 0.9988, 0.7627], ["O", 0.0174, 0.1221, 0.5599], ["O", 0.2991, 0.4991, 0.9646], ["O", 0.9267, 0.8998, 0.5494], ["O", 0.4105, 0.6763, 0.5595], ["O", 0.6098, 0.4173, 0.8584], ["O", 0.7706, 0.9577, 0.9534], ["O", 0.4614, 0.2846, 0.6196], ["O", 0.2541, 0.3005, 0.9062], ["O", 0.2168, 0.3264, 0.6037], ["Al", 0.8065, 0.9182, 0.5225], ["Al", 0.0715, 0.6026, 0.5951], ["O", 0.148, 0.3006, 0.5244], ["O", 0.7891, 0.6612, 0.4942], ["Al", 0.5022, 0.2779, 0.5702], ["O", 0.9698, 0.275, 0.9172], ["O", 0.8214, 0.4193, 0.8219], ["Mg", 0.4095, 0.5933, 0.9399], ["Mg", 0.0766, 0.3873, 0.6259], ["O", 0.1681, 0.8793, 0.9157], ["Al", 0.9297, 0.8017, 0.589], ["O", 0.376, 0.2906, 0.5467], ["O", 0.7294, 0.6768, 0.8149], ["Al", 0.4384, 0.6837, 0.5067], ["Mg", 0.8551, 0.9973, 0.7289], ["O", 0.7181, 0.9366, 0.8301], ["O", 0.5972, 0.0298, 0.7636], ["O", 0.9664, 0.8201, 0.9564], ["Al", 0.2438, 0.2479, 0.5602], ["Al", 0.5908, 0.9502, 0.8082], ["Mg", 0.3479, 0.0713, 0.8328], ["O", 0.3825, 0.7673, 0.6379], ["Al", 0.0378, 0.9914, 0.5403], ["O", 0.2003, 0.0779, 0.959], ["O", 0.8585, 0.0629, 0.6174], ["Mg", 0.8062, 0.8105, 0.8431], ["O", 0.672, 0.1333, 0.9723], ["O", 0.9877, 0.3298, 0.7712], ["O", 0.9668, 0.6727, 0.5706], ["Mg", 0.2426, 0.7913, 0.5407], ["O", 0.0251, 0.0447, 0.4915], ["O", 0.7189, 0.0585, 0.7026], ["O", 0.4652, 0.5513, 0.4907], ["O", 0.7817, 0.4522, 0.5443], ["O", 0.9689, 0.6935, 0.7069], ["Mg", 0.8411, 0.7526, 0.6777], ["Al", 0.241, 0.7881, 0.9466], ["Al", 0.6607, 0.4847, 0.5712], ["Al", 0.5912, 0.6954, 0.8037], ["O", 0.9576, 0.869, 0.8427], ["O", 0.7481, 0.729, 0.9711], ["O", 0.0775, 0.675, 0.8848], ["O", 0.7478, 0.042, 0.5246], ["O", 0.5435, 0.6649, 0.7563], ["Al", 0.9498, 0.3533, 0.8187], ["O", 0.3056, 0.6944, 0.9157], ["Al", 0.0872, 0.6251, 0.6858], ["O", 0.2707, 0.2634, 0.8196], ["Mg", 0.3727, 0.6062, 0.8017], ["Al", 0.3108, 0.5806, 0.5783], ["O", 0.6921, 0.2539, 0.4988], ["O", 0.5191, 0.697, 0.9592], ["Al", 0.1905, 0.0209, 0.9113], ["Mg", 0.0231, 0.2039, 0.5101], ["O", 0.895, 0.2904, 0.4911], ["O", 0.7482, 0.6434, 0.7008], ["O", 0.6992, 0.5996, 0.9031], ["O", 0.5035, 0.6205, 0.8332], ["Mg", 0.0923, 0.3886, 0.737], ["Mg", 0.1215, 0.2141, 0.9347], ["Al", 0.6885, 0.3664, 0.6567], ["Mg", 0.715, 0.1407, 0.6018], ["O", 0.0585, 0.4726, 0.5745], ["Mg", 0.2127, 0.3835, 0.8537], ["O", 0.5034, 0.1279, 0.6907], ["O", 0.4971, 0.0292, 0.8333], ["O", 0.1594, 0.7423, 0.682], ["Mg", 0.9011, 0.5621, 0.5317], ["O", 0.3371, 0.8646, 0.9757], ["Al", 0.2089, 0.7494, 0.7943], ["O", 0.5424, 0.0816, 0.4854], ["O", 0.5572, 0.3663, 0.6863], ["O", 0.4496, 0.2305, 0.8576], ["O", 0.9271, 0.5166, 0.9141], ["O", 0.3055, 0.0808, 0.8879], ["Al", 0.4365, 0.7919, 0.5916], ["Al", 0.7626, 0.2032, 0.6963], ["O", 0.347, 0.3394, 0.675], ["Al", 0.6887, 0.1407, 0.7735], ["O", 0.2, 0.6753, 0.5875], ["O", 0.1674, 0.8904, 0.7985], ["Al", 0.215, 0.642, 0.8815], ["O", 0.184, 0.5015, 0.8943], ["O", 0.3221, 0.7257, 0.7659], ["O", 0.228, 0.3046, 0.7451], ["O", 0.1014, 0.3126, 0.684], ["O", 0.5513, 0.407, 0.5535], ["Al", 0.8189, 0.5611, 0.812], ["O", 0.8156, 0.2356, 0.5703], ["O", 0.8117, 0.7686, 0.6189], ["O", 0.5345, 0.6426, 0.6777], ["O", 0.2483, 0.661, 0.8328]]}, "structure_after_r2scan": {"lattice_angstrom": [[12.272, 0.0, 0.0], [0.0, 12.272, 0.0], [0.0, 0.0, 34.352]], "sites_fractional": [["Ga", 0.9672, 0.9617, 0.4487], ["Ga", 0.2972, 0.2747, 0.4339], ["Ga", 0.0453, 0.5288, 0.449], ["Ga", 0.2411, 0.7169, 0.4449], ["Ga", 0.5227, 0.0009, 0.4414], ["Ga", 0.7817, 0.2459, 0.4542], ["Ga", 0.4754, 0.4779, 0.4426], ["Ga", 0.8048, 0.7381, 0.4493], ["Sb", 0.1266, 0.3712, 0.4039], ["Sb", 0.385, 0.1121, 0.3978], ["Sb", 0.1277, 0.8711, 0.4061], ["Sb", 0.3742, 0.617, 0.3972], ["Sb", 0.6415, 0.3741, 0.4083], ["Sb", 0.8701, 0.1101, 0.4034], ["Sb", 0.6369, 0.85, 0.4068], ["Sb", 0.8962, 0.6119, 0.3993], ["Ga", 0.9962, 0.2441, 0.3589], ["Ga", 0.242, 0.9949, 0.3573], ["Ga", 0.0073, 0.7541, 0.3573], ["Ga", 0.245, 0.4948, 0.3554], ["Ga", 0.5121, 0.2573, 0.3588], ["Ga", 0.7406, 0.9907, 0.358], ["Ga", 0.5014, 0.7496, 0.3573], ["Ga", 0.7488, 0.4993, 0.3582], ["Sb", 0.125, 0.125, 0.3126], ["Sb", 0.375, 0.375, 0.3126], ["Sb", 0.125, 0.625, 0.3126], ["Sb", 0.375, 0.875, 0.3126], ["Sb", 0.625, 0.125, 0.3126], ["Sb", 0.875, 0.375, 0.3126], ["Sb", 0.625, 0.625, 0.3126], ["Sb", 0.875, 0.875, 0.3126], ["Ga", 0.0, 0.0, 0.2679], ["Ga", 0.25, 0.25, 0.2679], ["Ga", 0.0, 0.5, 0.2679], ["Ga", 0.25, 0.75, 0.2679], ["Ga", 0.5, 0.0, 0.2679], ["Ga", 0.75, 0.25, 0.2679], ["Ga", 0.5, 0.5, 0.2679], ["Ga", 0.75, 0.75, 0.2679], ["Sb", 0.125, 0.375, 0.2233], ["Sb", 0.375, 0.125, 0.2233], ["Sb", 0.125, 0.875, 0.2233], ["Sb", 0.375, 0.625, 0.2233], ["Sb", 0.625, 0.375, 0.2233], ["Sb", 0.875, 0.125, 0.2233], ["Sb", 0.625, 0.875, 0.2233], ["Sb", 0.875, 0.625, 0.2233], ["Ga", 0.0, 0.25, 0.1786], ["Ga", 0.25, 0.0, 0.1786], ["Ga", 0.0, 0.75, 0.1786], ["Ga", 0.25, 0.5, 0.1786], ["Ga", 0.5, 0.25, 0.1786], ["Ga", 0.75, 0.0, 0.1786], ["Ga", 0.5, 0.75, 0.1786], ["Ga", 0.75, 0.5, 0.1786], ["Sb", 0.125, 0.125, 0.134], ["Sb", 0.375, 0.375, 0.134], ["Sb", 0.125, 0.625, 0.134], ["Sb", 0.375, 0.875, 0.134], ["Sb", 0.625, 0.125, 0.134], ["Sb", 0.875, 0.375, 0.134], ["Sb", 0.625, 0.625, 0.134], ["Sb", 0.875, 0.875, 0.134], ["Ga", 0.9937, 0.0093, 0.0888], ["Ga", 0.2551, 0.2501, 0.087], ["Ga", 0.9864, 0.5148, 0.0919], ["Ga", 0.2443, 0.7577, 0.0912], ["Ga", 0.4968, 0.0032, 0.0892], ["Ga", 0.7523, 0.2457, 0.0875], ["Ga", 0.5034, 0.4944, 0.0875], ["Ga", 0.7476, 0.7511, 0.0863], ["Sb", 0.1338, 0.4107, 0.0521], ["Sb", 0.3851, 0.1245, 0.0393], ["Sb", 0.1227, 0.8856, 0.0469], ["Sb", 0.3812, 0.6442, 0.0489], ["Sb", 0.6132, 0.3508, 0.0416], ["Sb", 0.8916, 0.1412, 0.0389], ["Sb", 0.6155, 0.8816, 0.0418], ["Sb", 0.8733, 0.6277, 0.0395], ["Ga", 0.0022, 0.3276, 0.0025], ["Ga", 0.2579, 0.9923, 0.999], ["Ga", 0.0221, 0.7516, 0.9991], ["Ga", 0.2264, 0.5653, 0.0055], ["Ga", 0.5306, 0.2006, 0.9832], ["Ga", 0.7378, 0.0226, 0.0034], ["Ga", 0.4601, 0.7864, 0.9972], ["Ga", 0.7571, 0.467, 0.0049], ["O", 0.643, 0.4729, 0.7405], ["O", 0.0599, 0.7064, 0.7834], ["O", 0.0437, 0.0554, 0.6596], ["O", 0.0624, 0.5361, 0.6422], ["Mg", 0.2199, 0.7804, 0.6367], ["Al", 0.6693, 0.6911, 0.5185], ["O", 0.6555, 0.6175, 0.564], ["Al", 0.5791, 0.3466, 0.7396], ["Mg", 0.5012, 0.4964, 0.6474], ["Mg", 0.4026, 0.4088, 0.5173], ["Al", 0.6133, 0.6008, 0.7184], ["Al", 0.8186, 0.8205, 0.9475], ["Al", 0.0142, 0.8452, 0.798], ["Mg", 0.0379, 0.8319, 0.7078], ["Al", 0.2308, 0.2544, 0.6949], ["O", 0.8896, 0.8904, 0.6839], ["Al", 0.3609, 0.2007, 0.9029], ["Mg", 0.7962, 0.4869, 0.7217], ["O", 0.2857, 0.0625, 0.7802], ["O", 0.5262, 0.8171, 0.7994], ["O", 0.367, 0.4855, 0.614], ["O", 0.9124, 0.2145, 0.8399], ["O", 0.8971, 0.6003, 0.8502], ["Al", 0.7937, 0.3018, 0.5292], ["O", 0.1564, 0.6903, 0.9798], ["O", 0.6752, 0.2369, 0.7396], ["Mg", 0.8012, 0.0614, 0.8349], ["O", 0.261, 0.4854, 0.537], ["O", 0.8265, 0.0843, 0.8931], ["Al", 0.3985, 0.3085, 0.8154], ["Al", 0.3334, 0.3471, 0.6223], ["O", 0.0079, 0.8523, 0.6202], ["O", 0.4937, 0.4963, 0.9101], ["O", 0.0906, 0.1081, 0.7703], ["Al", 0.1818, 0.012, 0.6711], ["Al", 0.5731, 0.0093, 0.7101], ["O", 0.5868, 0.1511, 0.5634], ["Al", 0.4892, 0.4898, 0.8588], ["O", 0.0229, 0.4868, 0.4994], ["Al", 0.9988, 0.1909, 0.6709], ["O", 0.8163, 0.0823, 0.7769], ["O", 0.8346, 0.7644, 0.8995], ["Al", 0.6361, 0.1148, 0.5167], ["O", 0.1479, 0.9022, 0.5503], ["O", 0.367, 0.44, 0.8352], ["O", 0.7199, 0.8058, 0.5455], ["O", 0.2538, 0.1247, 0.6826], ["O", 0.0446, 0.4202, 0.844], ["Al", 0.0169, 0.535, 0.8747], ["O", 0.227, 0.9386, 0.6307], ["O", 0.6027, 0.0976, 0.8994], ["O", 0.0879, 0.5295, 0.7278], ["Al", 0.9394, 0.9606, 0.6433], ["Mg", 0.9459, 0.1682, 0.7639], ["O", 0.8741, 0.387, 0.9815], ["O", 0.898, 0.161, 0.7061], ["O", 0.6592, 0.5, 0.965], ["Al", 0.6877, 0.7415, 0.5912], ["Al", 0.2495, 0.9672, 0.5811], ["O", 0.1131, 0.3437, 0.9647], ["Al", 0.5008, 0.7643, 0.663], ["Mg", 0.0082, 0.8126, 0.8954], ["O", 0.0694, 0.0927, 0.8958], ["O", 0.4797, 0.3168, 0.7746], ["Al", 0.6384, 0.4537, 0.91], ["Al", 0.467, 0.2361, 0.6695], ["Al", 0.1263, 0.4284, 0.5303], ["O", 0.7893, 0.358, 0.6884], ["Al", 0.2101, 0.1876, 0.7779], ["Al", 0.7154, 0.07, 0.9254], ["Al", 0.9454, 0.1604, 0.8863], ["O", 0.1137, 0.6554, 0.4575], ["Al", 0.9194, 0.1565, 0.5921], ["O", 0.4386, 0.2232, 0.9441], ["O", 0.6895, 0.2132, 0.6485], ["O", 0.5658, 0.7848, 0.6135], ["Al", 0.8753, 0.3772, 0.9294], ["Al", 0.8308, 0.6194, 0.8956], ["O", 0.9679, 0.249, 0.6259], ["O", 0.747, 0.3555, 0.9094], ["O", 0.3857, 0.3626, 0.4604], ["O", 0.3112, 0.7328, 0.4923], ["Al", 0.2113, 0.4099, 0.9357], ["O", 0.5533, 0.7392, 0.4976], ["O", 0.8772, 0.5522, 0.7667], ["Al", 0.9927, 0.6172, 0.7512], ["O", 0.2523, 0.0969, 0.5661], ["O", 0.5207, 0.8657, 0.7003], ["O", 0.6439, 0.452, 0.6215], ["O", 0.3501, 0.8687, 0.5678], ["Al", 0.6454, 0.6402, 0.9514], ["Al", 0.5553, 0.1309, 0.8551], ["Mg", 0.7244, 0.3132, 0.851], ["O", 0.8553, 0.8685, 0.4719], ["O", 0.6649, 0.1737, 0.824], ["O", 0.1631, 0.9372, 0.7149], ["O", 0.9634, 0.899, 0.7561], ["Mg", 0.449, 0.7872, 0.7495], ["Al", 0.1701, 0.9875, 0.7623], ["O", 0.0126, 0.1082, 0.559], ["O", 0.293, 0.4921, 0.965], ["O", 0.9217, 0.8857, 0.5486], ["O", 0.4065, 0.66, 0.5594], ["O", 0.604, 0.4093, 0.8592], ["O", 0.7624, 0.9534, 0.9535], ["O", 0.4571, 0.268, 0.6183], ["O", 0.2466, 0.2935, 0.9063], ["O", 0.2117, 0.3075, 0.6023], ["Al", 0.803, 0.9038, 0.5209], ["Al", 0.0657, 0.5864, 0.594], ["O", 0.1451, 0.2861, 0.5226], ["O", 0.7838, 0.6475, 0.4925], ["Al", 0.4985, 0.2616, 0.5688], ["O", 0.9606, 0.2667, 0.9197], ["O", 0.8152, 0.4129, 0.8221], ["Mg", 0.4035, 0.5873, 0.9403], ["Mg", 0.071, 0.3706, 0.6242], ["O", 0.1605, 0.8737, 0.9167], ["Al", 0.9243, 0.7866, 0.5877], ["O", 0.372, 0.2756, 0.5458], ["O", 0.7227, 0.6696, 0.8154], ["Al", 0.4347, 0.6702, 0.5065], ["Mg", 0.8468, 0.9836, 0.7284], ["O", 0.7095, 0.9302, 0.8308], ["O", 0.5898, 0.0188, 0.7636], ["O", 0.9594, 0.8169, 0.9571], ["Al", 0.2395, 0.2313, 0.5583], ["Al", 0.5823, 0.941, 0.8084], ["Mg", 0.3402, 0.0607, 0.833], ["O", 0.3771, 0.7524, 0.6376], ["Al", 0.0328, 0.9773, 0.5395], ["O", 0.1935, 0.0723, 0.9596], ["O", 0.8513, 0.0476, 0.6164], ["Mg", 0.7984, 0.8048, 0.843], ["O", 0.6651, 0.1295, 0.9729], ["O", 0.9817, 0.3194, 0.7713], ["O", 0.9616, 0.6573, 0.5694], ["Mg", 0.2355, 0.7761, 0.54], ["O", 0.0233, 0.0306, 0.4909], ["O", 0.712, 0.0468, 0.7027], ["O", 0.4655, 0.5382, 0.4913], ["O", 0.7785, 0.4392, 0.5438], ["O", 0.9618, 0.6797, 0.7057], ["Mg", 0.834, 0.738, 0.6761], ["Al", 0.2342, 0.7825, 0.9469], ["Al", 0.6563, 0.4709, 0.5702], ["Al", 0.5845, 0.6869, 0.8038], ["O", 0.9506, 0.8603, 0.8421], ["O", 0.7408, 0.7253, 0.9714], ["O", 0.0704, 0.668, 0.8861], ["O", 0.7438, 0.0272, 0.5215], ["O", 0.5415, 0.6577, 0.7561], ["Al", 0.9428, 0.3456, 0.8185], ["O", 0.2981, 0.6881, 0.9164], ["Al", 0.0801, 0.6111, 0.6847], ["O", 0.2606, 0.2563, 0.819], ["Mg", 0.3653, 0.5966, 0.8026], ["Al", 0.3055, 0.5647, 0.5769], ["O", 0.6898, 0.2417, 0.4981], ["O", 0.5128, 0.6913, 0.9598], ["Al", 0.1823, 0.0151, 0.9119], ["Mg", 0.0202, 0.1892, 0.5086], ["O", 0.8926, 0.2782, 0.4912], ["O", 0.7408, 0.631, 0.7001], ["O", 0.6932, 0.594, 0.9034], ["O", 0.4974, 0.6107, 0.8331], ["Mg", 0.0842, 0.3751, 0.7353], ["Mg", 0.1147, 0.2079, 0.9351], ["Al", 0.6821, 0.3543, 0.656], ["Mg", 0.7085, 0.1275, 0.6015], ["O", 0.0568, 0.4562, 0.5735], ["Mg", 0.2041, 0.3756, 0.8537], ["O", 0.4965, 0.1144, 0.6903], ["O", 0.4899, 0.021, 0.8338], ["O", 0.152, 0.7287, 0.6813], ["Mg", 0.8946, 0.5515, 0.5288], ["O", 0.3304, 0.8591, 0.9766], ["Al", 0.2019, 0.7385, 0.7936], ["O", 0.537, 0.0739, 0.4841], ["O", 0.5504, 0.3532, 0.6855], ["O", 0.4405, 0.2229, 0.8572], ["O", 0.9198, 0.511, 0.9146], ["O", 0.2975, 0.0738, 0.8882], ["Al", 0.4311, 0.7758, 0.5911], ["Al", 0.7554, 0.1911, 0.6958], ["O", 0.3407, 0.3228, 0.6733], ["Al", 0.6814, 0.1301, 0.7731], ["O", 0.1948, 0.6582, 0.5868], ["O", 0.1596, 0.8791, 0.7981], ["Al", 0.2078, 0.6354, 0.8821], ["O", 0.1774, 0.4946, 0.8947], ["O", 0.3163, 0.7137, 0.7662], ["O", 0.2202, 0.2911, 0.7437], ["O", 0.0945, 0.2976, 0.6827], ["O", 0.5494, 0.3897, 0.5525], ["Al", 0.8129, 0.5544, 0.8119], ["O", 0.8093, 0.2211, 0.5697], ["O", 0.806, 0.7535, 0.6174], ["O", 0.5254, 0.6279, 0.6779], ["O", 0.2404, 0.6533, 0.8333]]}, "definitions": "The barrier for holes is the channel's valence edge less the insulator's, and that for electrons is the insulator's conduction edge less the channel's. By our own rule, the glass's valence edge passes over one filled level for every 20 anions, which in oxides usually puts it 0.2 to 0.7 eV under the highest, and with nitrogen can put it further. Its conduction edge passes over up to as many empty levels that are spread over fewer than ten atoms.", "run_times": ["r²SCAN and HSE06 on the channel's crystal in our DFT code (8 atoms): 64 s on 16 vCPUs (AMD EPYC).", "melt, quench and vibrations of the glass with PET-MAD, 6 runs (127 atoms): 1,155 to 2,069 s each on 4 vCPUs (AMD EPYC, Intel Xeon).", "r²SCAN relaxation of the glass in our DFT code, 6 runs (127 atoms): 81 to 301 s each on 16 vCPUs (AMD EPYC, Intel Xeon).", "levels of the glass in our DFT code, once with HSE06 and twice with dielectric-dependent PBE0, 6 runs (127 atoms): 262 to 543 s each on 16 vCPUs (Intel Xeon).", "melt and quench of the insulator on the channel with PET-MAD, 10 runs (288 atoms): 866 to 2,105 s each on 16 vCPUs (AMD EPYC, Intel Xeon).", "r²SCAN relaxation of the stack in our DFT code, 10 runs (288 atoms): 220 to 825 s each on 16 vCPUs (AMD EPYC, Intel Xeon)."]}